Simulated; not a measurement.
{"formula": "Cu2ZnSiTe4", "space_group": "I-42m", "property": "point defect", "of": {"defect": "Si on Zn's site"}, "method": {"name": "r²SCAN+rVV10 supercell at one k-point, searched from several starting structures in PBEsol, corrected for its size, and set against HSE06's band edges, with the energies of the states that are stable or nearly so from a larger supercell of 128 atoms", "program": "VASP 6.6.1, with our DFT code for the band edges and the permittivity, and pydefect 0.10.1 for the correction", "known_error": "This sort of defect wasn't checked systematically, but donors' levels deeper than 0.1 eV were 0.4 eV from measured ones on average, and anion vacancies' 0.6 eV; formation energies were 0.5 eV off for Schottky and Frenkel pairs, nearly all in halides, and a like calculation of neutral oxygen vacancies was 0.8 eV off; those tests had no larger supercell."}, "notes": ["Charges from +2 to −2 were calculated, in a supercell of 48 atoms whose images lie 11.1 Å apart. There, at one mean-value k-point, away from Γ, VASP relaxed 17 defect structures with PBEsol, and then, with r²SCAN+rVV10, the best at each charge that the defect held. A relaxation stops, often at its first step in the second functional, once it is predicted to gain under 4 meV more in the first or 8 meV in the second, and that gain is counted. One that runs out of steps may have up to 50 meV left. The size correction (after Kumagai and Oba) uses a static permittivity of 12.6 to 12.7 by axis.", "The remaining notes are on the crystal's structure and ground state.", "r²SCAN+rVV10 puts Cu's and Ag's filled d levels too high, so such a compound's gap is typically 0.6 to 1.1 eV too narrow, and can close.", "With spin–orbit coupling a gap in r²SCAN+rVV10 is usually too narrow, so it needn't be nearer the real one than the gap without."], "caution": "Some of these results are doubtful; see the notes after them.", "values": {"host_band_gap_eV": 1.03, "stable_charges": [2, 1, 0], "transition_levels": [{"charges": "+2/+1", "above_valence_band_eV": 0.23, "below_conduction_band_eV": 0.8}, {"charges": "+1/0", "above_valence_band_eV": 0.4, "below_conduction_band_eV": 0.63}], "formation_energy_with_fermi_level_at_valence_band_top_eV": {"+2": 0.86, "+1": 1.09, "0": 1.49, "-1": 2.59, "-2": 4.16}, "formation_energy_with_fermi_level_in_mid_gap_eV": 1.49, "growth_for_these_energies": {"favours_the_defect": "most", "chemical_potentials_from_elements_at_0_K_eV": {"Si": -0.02, "Zn": -0.92}, "in_equilibrium_with": ["the phases into which the crystal would decompose, in its place", "solid Cu₄Si from our own calculations", "solid Si₂Te₃ from our own calculations", "solid Cu₃SiTe₄ from Alexandria"]}, "unpaired_electrons": {"+2": 0, "+1": 1, "0": 0}, "capture_of_a_carrier": {"charge_before": 1, "captures": "electron", "zero_phonon_line_eV": 0.63, "relaxation_energy_eV": 0.36, "mean_phonon_energy_meV": null, "huang_rhys_factor": null, "classical_barrier_to_nonradiative_capture_eV": null, "emission_peak_if_radiative_eV": null, "emission_width_at_300_K_eV": null}}, "structure": {"cell": {"a": 5.947, "c": 11.842}, "sites": [["Cu", "4d", 0, 0.5, 0.25], ["Zn", "2a", 0, 0, 0], ["Si", "2b", 0, 0, 0.5], ["Te", "8i", 0.2422, 0.2422, 0.3703]], "relaxed_in": "r²SCAN+rVV10", "starting_structure": "a calculated one from the Materials Project"}, "ground_state": {"method": "r²SCAN+rVV10", "program": "our DFT code", "energy_above_hull_meV_per_atom": 11, "magnetic_order": "none"}, "notes_on_the_results": {"notes": ["Aligned by the mean electrostatic potential, HSE06's valence-band top lies 0.42 eV below r²SCAN+rVV10's, and its conduction-band bottom 0.11 eV above r²SCAN+rVV10's, whose gap is 0.50 eV with the supercell's settings. These values leave out spin–orbit coupling, which narrows the ground state's gap by 0.17 eV. Unless it is said below, a deep level stays put while those edges move, so its depth changes by that edge's shift.", "With r²SCAN+rVV10, VASP also relaxed the states that are stable or nearly so in a larger supercell, of 128 atoms whose images lie 16.8 Å apart, and corrected them likewise. That changed their energies by 0.00 eV at +2, 0.00 eV at +1, +0.03 eV at 0 and −0.04 eV at −1. The results include those changes, while the structures, the relaxation that follows a capture and any other state's energy are the first cell's. Counting from the valence-band top, the first cell alone gave (+2/+1) at 0.23 eV; (+1/0) at 0.37 eV.", "No negative state was found to be stable in the gap (though the crossing (0/−1) lies only 0.07 eV inside the conduction band).", "At a charge of +2, it has 4 Te at 2.63 Å, where Zn had 4 Te at 2.66 Å. At a charge of +1, with one unpaired electron and 54% of the atoms' spin on one Si and two Te, it has 4 Te at 2.67 Å, where Zn had 4 Te at 2.66 Å. At a charge of 0, it has 2 Cu at 2.54 Å, 3 Te at 2.79 to 2.83 Å and 1 Si at 2.97 Å, where Zn had 4 Te at 2.66 Å (of which 1 Te is now 4.61 Å away), and lies 2.1 Å off the site.", "At a charge of −2 it or the atoms near it can rearrange, but the best such structure that was found misses being stable by 0.60 eV where it comes nearest: it has 1 Si at 2.45 Å, 2 Cu at 2.54 Å and 3 Te at 2.75 to 2.91 Å, where Zn had 4 Te at 2.66 Å (of which 1 Te is now 4.70 Å away), and lies 2.2 Å off the site.", "These energies put the crystal 11 meV per atom above its competing phases of other formulas, which is within the functional's error, so it is taken as level with them, which narrows the chemical potentials' range or fixes them.", "At a charge of +1 the defect can capture an electron from the conduction-band bottom, which frees 0.63 eV. The atoms then rearrange, by 13.2 amu^½ Å in mass-weighted distance, and give 0.36 eV to phonons, so the emission peaks at 0.27 eV. An atom moves by 1.5 Å or more, so that distance is too long if a like site lies nearer. By the forces that set off that motion, the phonons' mean energy is 16 meV, and so the Huang–Rhys factor is 23. That makes the band 0.18 eV wide at half its height in the cold, and 0.33 eV at 300 K. The two states' parabolas cross 0.05 eV up, which is the classical barrier to capture without light. Any error in HSE06's gap passes into these energies. One pair of parabolas doesn't describe so long a move, so the phonons' energy, the Huang–Rhys factor and the barrier can't be trusted. By these energies so much of what the capture frees goes to phonons that it would hardly give light, so its peak and width are only for information. In our tests in GaN, this method's emission peaks were 0.15 to 0.9 eV too low.", "That near the valence-band top, and at so high a charge, (+2/+1) may not lie in the gap at all, given the error of the correction for the cell's size. Not every starting structure settled in the search for a distortion that traps an electron at a charge of +2, so a lower state at a charge of +1 may have been missed.", "The level (+2/+1) lies inside r²SCAN's own valence band, and would leave the gap if it moved with that edge to HSE06's. The level (+1/0) lies inside r²SCAN's own valence band, and would leave the gap if it moved with that edge to HSE06's. The charge +1 is stable by only 0.08 eV, which is within this method's error, so it may not be stable at all. At a charge of 0 it has moved so far that it is really an interstitial beside a vacancy. Only the nearest neighbours are listed, so longer bonds may be left out."]}, "run_times": {"this_property": ["Our DFT code, r²SCAN single point, 2 runs (8 atoms): 11 s (200 k-points) and 14 s (75 k-points) on 4 vCPUs (Intel Xeon).", "Our DFT code, r²SCAN single point with band energies, 3 runs (8 atoms): from 9 s (5×5×5 k-mesh, bands at 4 k-points) to 24 s (147 k-points, bands at 70 k-points) on 4 vCPUs (Intel Xeon 6975P-C), summing to 44 s.", "Our DFT code, HSE06 single point with band energies (8 atoms, 75 k-points, bands at 3 k-points): 61 s on 16 vCPUs (AMD EPYC).", "Our DFT code, r²SCAN DFPT Γ-point phonons, permittivity and Born charges with their ground state (8 atoms, 200 k-points, further k-points of its own for the field's response): 5.5 min on 4 vCPUs (Intel Xeon Platinum 8488C).", "pydefect, finite-size charge corrections, 21 runs: 2 to 3 s each on 4 vCPUs, summing to 47 s.", "Its runs, timed or not, include those on the perfect crystal, and any on an element, but not those behind its hull of competing phases."]}}